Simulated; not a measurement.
{"formula": "Sn5Te6", "space_group": "R-3m", "property": "surface energy and work function", "of": {"face": "(1 0 -1 1)", "terminations": ["Te, with Te at 1.03 Å, Sn at 1.35 Å and Sn at 2.02 Å beneath it as cut", "Te, with Te at 1.04 Å, Sn at 1.36 Å and Te at 2.07 Å beneath it as cut"]}, "method": {"name": "r²SCAN+rVV10 on a slab", "program": "dft", "known_error": "In our r²SCAN tests, work functions were 0.2 eV too low on average and up to 0.7 (37 faces of 16 crystals), and five elements' mean surface energies within 21% of measurement; compounds' are untested."}, "notes": ["The surface stress is rough: in our test on one face of a metal, it went from 0.8 to 1.9 N/m with the mesh and the thickness.", "Layers, chains or molecules can stay where the learned potential left them, with forces under the limit, so the outer atoms' moves are unsure.", "The cut isn't flat, but goes round some atoms.", "The cut breaks 13.9 Sn–Te (2.96 to 3.31 Å) bonds per nm², for the two new faces together.", "The slab's two sides differ, so its energy and stress are their means, and any pair of numbers is in the order of the terminations.", "The slab is bare and stoichiometric. A learned potential (PET-OMat) chose its cut and starting positions, from which r²SCAN+rVV10 relaxed it, with its middle held. A reconstruction may have been missed, and no other thickness was tried.", "The values leave out spin–orbit coupling."], "structure": {"cell": {"a": 4.34, "c": 64.353}, "sites": [["Sn", "3a", 0, 0, 0], ["Sn", "6c", 0, 0, 0.2744], ["Sn", "6c", 0, 0, 0.4524], ["Te", "6c", 0, 0, 0.0855], ["Te", "6c", 0, 0, 0.1897], ["Te", "6c", 0, 0, 0.3617]], "relaxed_in": "r²SCAN+rVV10", "starting_structure": "a calculated one, made by putting other elements into a structure from the Materials Project or the Crystallography Open Database and relaxing it with the learned potential PET-OMat", "slab": {"atoms": 33, "thickness_A": 11.3, "surface_cell": {"a": 4.34, "b": 21.6, "gamma": 95.8}}}, "values": {"mean_surface_energy_J_per_m2": 0.48, "work_function_eV": [4.69, 4.88], "mean_tensile_surface_stress_averaged_over_directions_N_per_m": 0.5, "outer_atoms_move_out_from_slab_middle_A": [{"Te": -0.16}, {"Te": 0.03}]}, "ground_state": {"method": "r²SCAN+rVV10", "program": "dft", "energy_above_hull_meV_per_atom": 0, "magnetic_order": "none"}, "notes_on_the_results": {"notes": ["Another cut of this face gives 0.48 J/m², as the mean of its two sides.", "Another cut of this face gives 0.51 J/m²."]}, "run_times": {"this_property": ["The learned potential PET-OMat, first guess at the structure, which DFT may not use (11 atoms): 11 s on 4 vCPUs (AMD EPYC).", "The learned potential PET-OMat, screening and relaxations of candidate slabs, 3 runs (at most 112 atoms): from 90 s (1 face) to 4.9 min (15 faces) on 16 vCPUs, summing to 8.9 min.", "r²SCAN+rVV10 relaxation in a fixed cell (11 atoms, 81 k-points, cell with vacuum, 6 steps): 28 s on 4 vCPUs (AMD EPYC).", "r²SCAN+rVV10 single point, 2 runs (11 atoms): 19 s (169 k-points, cell with vacuum) and 98 s (676 k-points) on 4 vCPUs.", "r²SCAN+rVV10 relaxation in a fixed cell, 5 runs (cell with vacuum): from 51 s (33 atoms, 18 k-points, 7 steps) to 4.8 min (66 atoms, 10 k-points, 8 steps) on 16 vCPUs, summing to 16 min.", "r²SCAN+rVV10 single point (33 atoms, 39 k-points, cell with vacuum): 4 s on one H100 GPU.", "r²SCAN+rVV10 single point (11 atoms, 702 k-points): 3.8 min on 4 vCPUs (Intel Xeon 6975P-C).", "r²SCAN+rVV10 single point, 7 runs: from 66 s (22 atoms, 378 k-points) to 4.7 min (66 atoms, 21 k-points, cell with vacuum) on 16 vCPUs, summing to 17 min.", "Together these used 12 vCPU-hours and 4 s of an H100.", "These runs were for 6 cuts of its faces together."]}}